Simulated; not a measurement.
{"formula": "Ti6C2O", "space_group": "P4_2/mnm", "property": "dilute substitutional solute", "of": {"solute": "Zr", "on_the_site_of": "Ti"}, "method": {"name": "r²SCAN supercell, relaxed in a fixed cell and corrected for its strain", "program": "dft", "known_error": "In pure non-magnetic metals, plain r²SCAN missed 22 measured heats of solution by 0.13 eV on average and up to 0.5, 32 changes of volume by 0.6 Å³ and up to 3.8, with transition metals' the worst, and 18 bindings with a vacancy by 0.07 eV and up to 0.2, and all three heats at saturation were 0.3 to 0.7 eV too high; no compound was checked."}, "notes": ["One atom of Zr took the place of one of Ti in a supercell of 72 atoms that repeats every 10.0 Å, and the atoms were relaxed in the fixed cell. Each of two unlike sites was calculated.", "An element's sites are numbered in the order in which the structure lists them."], "values": {"replaces": "Ti", "site": ["Ti", "4f", 0.2987, 0.2987, 0], "heat_of_solution_from_its_element_eV": 0.35, "chemical_potential_of_the_replaced_atom_for_that_heat_from_its_element_eV": -0.11, "heat_of_solution_at_saturation_eV": 0.57, "change_of_volume_Å3_per_solute_atom": 6.1}, "structure": {"cell": {"a": 4.987, "c": 9.24}, "sites": [["Ti", "4f", 0.2987, 0.2987, 0], ["Ti", "8j", 0.296, 0.296, 0.3355], ["C", "4e", 0, 0, 0.3311], ["O", "2a", 0, 0, 0]], "relaxed_in": "r²SCAN", "starting_structure": "a calculated one from the Open Quantum Materials Database"}, "ground_state": {"method": "r²SCAN", "program": "dft", "energy_above_hull_meV_per_atom": 4, "magnetic_order": "none"}, "notes_on_the_results": {"notes": ["Its heat of solution on Ti1 is 0.35 eV, counted from ω-Zr (space group P6/mmm, lower in r²SCAN than its usual form). That is for the growth of the host that favours the solute most, with a chemical potential, counted from the element at 0 K, of −0.11 eV for Ti, in equilibrium with solid Ti₃C₂ from Alexandria, solid Ti₃O from our own calculations and solid Ti₆C₃O₂ from Alexandria. The heat would be 0.38 eV on Ti2. At saturation the heat on Ti1 is 0.57 eV, with chemical potentials, counted from the elements at 0 K, of −0.13 eV for Zr and −0.03 eV for Ti, in equilibrium with solid Ti₃O from our own calculations and solid ZrTi₂O from the Materials Project. That heat depends on how stable solid Ti₃O really is, for which only a predicted structure was used. The higher the heat at saturation, the less dissolves there. The other elements' sites weren't calculated, and may be cheaper.", "With the Zr on Ti1, relaxing moves the nearest atoms: 1 O by 0.13 Å outwards; 2 C by 0.08 Å outwards. The Zr ends 0.05 Å off the site, and as nearest neighbours has 1 O at 2.18 Å and 2 C at 2.22 Å. By the cell's stress and the host's bulk modulus, each atom of Zr would swell the crystal by 6.1 Å³, or 48% of a mean atom's volume. For the fixed cell's strain, 0.02 eV has been taken off its energy there. The Zr has next to no moment.", "On Ti2 the Zr would change the volume by +6.2 Å³, and has 2 C at 2.18 to 2.22 Å and 1 O at 2.19 Å.", "No site between the atoms was calculated. Each cell was relaxed again after the Zr had been pushed 0.3 Å off its place, so that no symmetry could hold it. That gained no more than 0.02 eV. A lower form may still have been missed. Zero-point motion and the entropy of vibrations are left out."]}, "run_times": {"this_property": ["Choice of a supercell: 2 s on 16 vCPUs (AMD EPYC).", "r²SCAN single point (18 atoms, 576 k-points): 24 s on 4 vCPUs (AMD EPYC 9R45).", "r²SCAN single point, 6 runs: from 18 s (18 atoms, 576 k-points) to 6.0 min (72 atoms, 144 k-points) on 16 vCPUs (Intel Xeon), summing to 14 min.", "r²SCAN relaxation in a fixed cell, 6 runs (72 atoms, 16 k-points): from 40 s to 87 s (both of those: 5 steps) on 16 vCPUs (Intel Xeon), summing to 6.5 min.", "Together these used 5.4 vCPU-hours.", "Its runs, timed or not, include those on the perfect crystal, but not any shared ones behind its elements' energies and its competing phases."]}}